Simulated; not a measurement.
{"material": "amorphous Ta₀.₇Si₀.₃O₂.₃₅ on 4H-SiC", "family": "amorphous insulators on GaN and silicon carbide", "design": {"channel": "4H-SiC", "host": "Ta", "guest": "Si", "share": 0.3, "nitrogen": 0}, "what": "band alignment of amorphous Ta₀.₇Si₀.₃O₂.₃₅ on 4H-SiC(0001)", "method": "The line-up is the mean of 10 stacks in r²SCAN, and the insulator's edges are the median of 6 vibrating cells in dielectric-dependent PBE0. All were quenched with the learned potential PET-MAD. The channel's edges are HSE06's, with spin–orbit coupling. The code is our DFT code, but for the channel's lattice and spin–orbit shift and the permittivity, which are VASP's. The interfaces are abrupt, with no interlayer. A stack has a gap if r²SCAN gives it over 0.3 eV at its one k-point. The others are averaged in, and the barriers are unsound if they are the majority. The optical permittivity is from r²SCAN in VASP.", "check_against_measurements": {"summary": "Barriers for holes were compared with 18 photoemission values from three groups, mostly of simple oxides on GaN. A change of insulator within one group's values was 0.63 eV off, against 1.03 eV for predicting no change, but among the metal oxides alone it was hardly better than predicting no change. Barriers for electrons failed the same check (1.6 eV off, no better than no change), and oxynitrides, the interface's own dipole and the other properties are unchecked.", "properties": {"barrier for holes": {"bar": "missed, with an error in a change of 0.63 eV, where 0.5 was allowed and predicting no change gives 1.03", "least_change_taken_as_resolved": "0.65 eV"}}, "failed": {"barrier for electrons": "an error in a change of 1.63 eV, against a bar of 0.50 and 1.60 for predicting no change"}}, "known_limit": "Against 12 measured cases on GaN and SiC, ten of this method's conduction edges were within about 0.8 eV, as often high as low. MgO's was about 3 eV too low, and that of an oxide of Al and Ti 1.5 eV too high. So a change in the barrier for electrons between insulators was no better than predicting none.", "caveats": ["By our own rule, a cell is partly crystallised if its cations' strongest Bragg peak is over half a perfect crystal's. Glassy ones have 0.15 to 0.4 of it, and some lie between.", "The hybrid's gaps of these glasses can miss those of real films by about 2 eV either way. Silica's is 9.9 eV against a measured 8.9 (Afanas'ev and Stesmans, 2000), and MgO's barriers on GaN are 2.3 eV for holes and 0.1 for electrons, against a measured 1.2 and 2.8 (Supardan and colleagues, 2019)."], "percent_of_stacks_with_a_gap": 100.0, "channel_gap_ev": 3.137, "values": {"electron_barrier_ev": 0.565, "hole_barrier_ev": 2.485, "insulator_gap_ev": 6.187, "density_g_cm3": 5.44, "optical_permittivity": 3.288}, "standard_errors_of_sampling": {"electron_barrier_ev": 0.091, "hole_barrier_ev": 0.096, "insulator_gap_ev": 0.073, "density_g_cm3": 0.061, "optical_permittivity": 0.044}, "partly_crystallised_but_counted_with_the_rest": {"stacks": "0 of 10", "cells_of_the_glass": "0 of 6"}, "definitions": "The barrier for holes is the channel's valence edge less the insulator's, and that for electrons is the insulator's conduction edge less the channel's. By our own rule, the glass's valence edge passes over one filled level for every 20 anions, which in oxides usually puts it 0.2 to 0.7 eV under the highest, and with nitrogen can put it further. Its conduction edge passes over up to as many empty levels that are spread over fewer than ten atoms.", "run_times": ["r²SCAN and HSE06 on the channel's crystal in our DFT code (8 atoms): 8 s on 16 vCPUs (Intel Xeon).", "melt, quench and vibrations of the glass with PET-MAD, 6 runs (104 atoms): 1,249 to 1,874 s each on 4 vCPUs (AMD EPYC, Intel Xeon).", "r²SCAN relaxation of the glass in our DFT code, 6 runs (104 atoms): 142 to 403 s each on 16 vCPUs (AMD EPYC, Intel Xeon).", "levels of the glass in our DFT code, once with HSE06 and twice with dielectric-dependent PBE0, 6 runs (104 atoms): 232 to 567 s each on 16 vCPUs (AMD EPYC, Intel Xeon).", "melt and quench of the insulator on the channel with PET-MAD, 10 runs (277 atoms): 1,370 to 3,305 s each on 16 vCPUs (AMD EPYC).", "r²SCAN relaxation of the stack in our DFT code, 10 runs (373 atoms): 238 to 424 s each on 16 vCPUs (AMD EPYC, Intel Xeon)."]}